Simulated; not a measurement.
{"reaction": "FeCpH(CO)2 → FeCp(CO)2 + H", "what": "Loss of H from dicarbonyl(cyclopentadienyl)hydridoiron as a radical, in the gas", "ligands": {"Cp": "cyclopentadienyl", "CO": "carbonyl"}, "about": "Each species is calculated as one uncharged molecule in vacuum, in its lowest form found, whatever its form in a real solid, liquid or vapour. Molecules are chosen to fill series, and some have never been made.", "series": ["Loss of X from FeCp(CO)2X as a radical, in the gas"], "method": {"program": "The DFT code, in Gaussian basis sets, with all electrons and scalar relativity (X2C).", "structures": "Shapes, conformers and spins were searched with the learned potential OrbMol-v2. The lowest few of each spin were then relaxed in PBE0-D3(BJ), which also gave the harmonic vibrations. That used x2c-TZVPPall on C and H, and the energies' basis on other atoms.", "energies": "Single points on those structures, each with a search for lower electronic states, in x2c-TZVPPall (quadruple zeta from K on) with added diffuse functions, and with no counterpoise correction. Open shells are unrestricted, and so is a singlet where that lowers it. Each species has the spin that is lowest in ωB97M-V, which is the main method. ωB97M(2) is a double hybrid. Its second-order term can fail badly for a partly filled d shell, above all in the first row.", "CCSD(T)": "On restricted Hartree–Fock orbitals, in x2c-TZVPPall, plus MP2's change on going to x2c-QZVPPall with added diffuse functions. Hf to Hg instead have cc-pwCVTZ-PP and cc-pwCVQZ-PP, with core potentials. The valence is correlated, with any shells just under it, and the rest is frozen. It isn't extrapolated to a complete basis.", "thermal_terms": "An ideal gas at 1 bar, of rigid rotors with PBE0-D3(BJ)'s unscaled harmonic vibrations. The entropy of modes under about 100 cm⁻¹ is damped by Grimme's formula. Only one conformer counts, so entropies and free energies of floppy molecules are rough. All the methods share these terms, and the spin–orbit shift.", "charges_and_bond_orders": "Intrinsic charges and spin populations come from the DFT code's own form of intrinsic atomic orbitals, and bond orders are Wiberg–Mayer indices in similar orbitals.", "spin_orbit_coupling": "Only degenerate radicals' first-order lowering is counted, from their PBE0 orbitals, or for a free atom from the DFT code's built-in PBE atom."}, "check_against_measurements": "This reaction counts as unchecked, as the check had too few cases like it. On 30 measured transition metals' bond enthalpies (nearly all to F, Cl or methyl, and none of them to Zr or Hf), ωB97M-V is off by a mean of 18 kJ/mol (4.8%), and passes the marks that were set beforehand.", "check_of_the_search": "Of 139 random reactions that were searched again, with 2.5 times the effort and other random starts, 0 of 263 species and 2 of 32 saddles came out over 4 kJ/mol lower. The largest fall in a barrier was 41 kJ/mol (13%). The reaction enthalpies moved by a mean of 0.1 kJ/mol (0.04%). That leaves out 1 whose repeat hadn't ended.", "doubts": ["Some of these results are doubtful; see the notes after them."], "products_less_reactants": {"enthalpy_at_298_K_kJ_per_mol": {"ωB97M-V": 259.1, "PBE0-D3(BJ)": 245.9, "r²SCAN-D4": 266.7, "ωB97M(2)": 321.4, "CCSD(T)": 285.7}, "agreement": "The 5 values agree on its sign. They span 76 kJ/mol, or 29% of ωB97M-V's.", "its_parts_kJ_per_mol": {"ωB97M-V electronic energy": 276.9, "spin–orbit shift": 0.0, "PBE0-D3(BJ) zero-point energy": -24.2, "heating to 298 K": 6.5}, "PBE0-D3(BJ)_entropy_at_298_K_J_per_mol_K": 126, "ωB97M-V_Gibbs_energy_at_1_bar_kJ_per_mol": {"298 K": 222, "500 K": 196, "700 K": 169}, "D3(BJ)_dispersion's_part_of_PBE0's_value_kJ_per_mol": 4.0}, "the_broken_bond_in_PBE0-D3(BJ)": {"ligand": "H", "distances_Å": {"Fe–H": 1.479}, "bond_order": 0.63, "relaxed_force_constant_N_per_m": 242, "ligand's_intrinsic_charge_e": -0.13, "ligand's_Bader_charge_e": -0.15, "electronic_energy_to_part_the_unrelaxed_fragments_kJ_per_mol": 268, "their_relaxation_afterwards_kJ_per_mol": {"the rest": -4, "the ligand": 0}}, "ceilings_on_the_rate": {"method": "A rough ceiling, as no path was searched: the equilibrium constant, times the rate at which the two products would rejoin if every collision of hard spheres 5 Å across did so, and at most kT/h. A barrier to rejoining, a change of spin or the need to line up makes the real rate lower, perhaps by powers of ten. It's the forward rate alone, in the high-pressure limit, so a small molecule at a reactor's pressure can be far slower, and a surface far faster. The rates aren't checked against measurements, and an error of 10 kJ/mol changes one 8-fold at 300 °C. The methods share their entropies, whose error can be tenfold too, and isn't in the spread.", "200 °C": {"log10_of_the_rate_per_s": {"ωB97M-V": -11.4, "PBE0-D3(BJ)": -10.0, "r²SCAN-D4": -12.3, "ωB97M(2)": -18.3, "CCSD(T)": -14.4}, "spread_across_methods_in_powers_of_ten": 8.3, "in_ωB97M-V": {"set_by": "the products' parting", "ΔH_kJ_per_mol": 262, "log10_of_the_prefactor_of_exp(−ΔH/RT)_per_s": 17.5}}, "300 °C": {"log10_of_the_rate_per_s": {"ωB97M-V": -6.4, "PBE0-D3(BJ)": -5.2, "r²SCAN-D4": -7.1, "ωB97M(2)": -12.1, "CCSD(T)": -8.9}, "spread_across_methods_in_powers_of_ten": 6.9, "in_ωB97M-V": {"set_by": "the products' parting", "ΔH_kJ_per_mol": 263, "log10_of_the_prefactor_of_exp(−ΔH/RT)_per_s": 17.5}}, "400 °C": {"log10_of_the_rate_per_s": {"ωB97M-V": -2.9, "PBE0-D3(BJ)": -1.9, "r²SCAN-D4": -3.5, "ωB97M(2)": -7.8, "CCSD(T)": -5.0}, "spread_across_methods_in_powers_of_ten": 5.9, "in_ωB97M-V": {"set_by": "the products' parting", "ΔH_kJ_per_mol": 263, "log10_of_the_prefactor_of_exp(−ΔH/RT)_per_s": 17.5}}}, "species": [{"species": "FeCpH(CO)2", "name": "dicarbonyl(cyclopentadienyl)hydridoiron", "formula": "C7H6FeO2", "spin": "singlet", "spins_tried": ["singlet", "triplet", "quintet"], "starts_relaxed": {"by the learned potential": 38, "by DFT, until clearly higher": 5}, "in_PBE0-D3(BJ)": {"bonds_to_the_centre": [{"ligand": "Cp", "count": 1, "binds": "by 5 of its 5 possible donor atoms", "distances_Å": {"Fe–C": [2.082, 2.083, 2.084, 2.089, 2.091]}, "sum_of_those_bonds'_orders": 1.22, "ligand's_intrinsic_charge_e": -0.29}, {"ligand": "H", "count": 1, "distances_Å": {"Fe–H": 1.479}, "bond_order": 0.63, "relaxed_force_constant_N_per_m": 242, "ligand's_intrinsic_charge_e": -0.13}, {"ligand": "CO", "count": 2, "distances_Å": {"Fe–C": 1.738}, "bond_order": 0.98, "relaxed_force_constant_N_per_m": 353, "ligand's_intrinsic_charge_e": -0.09}], "angles_degrees": {"C–Fe–C": [94], "C–Fe–Cp": [129], "C–Fe–H": [84], "Cp–Fe–H": [121]}, "centre's_charge_e": {"intrinsic": 0.61, "Bader": 0.73}, "dipole_moment_D": 2.95, "highest_filled_level_eV": -6.85, "orbital_gap_eV": 6.28, "zero_point_energy_kJ_per_mol": 292.3, "entropy_at_298_K_J_per_mol_K": 390, "strongest_harmonic_infrared_bands_[cm⁻¹,km/mol]": [[670, 53], [793, 82], [2050, 69], [2084, 968], [2133, 831]], "atoms_Å": "Fe 0.000 0.000 0.000; C 1.046 -1.217 1.339; C -0.308 -1.601 1.306; C -0.627 -1.985 -0.031; C 0.542 -1.841 -0.814; C 1.577 -1.360 0.021; H 1.584 -0.859 2.203; H -0.991 -1.588 2.140; H -1.589 -2.321 -0.382; H 0.621 -2.029 -1.872; H 2.587 -1.137 -0.284; H -0.133 0.446 -1.404; C 0.916 1.467 0.174; O 1.534 2.424 0.260; C -1.536 0.788 0.195; O -2.556 1.293 0.299"}}, {"species": "FeCp(CO)2", "name": "dicarbonyl(cyclopentadienyl)iron", "formula": "C7H5FeO2", "spin": "doublet", "⟨S²⟩_in_ωB97M-V": 0.769, "spins_tried": ["doublet", "quartet"], "starts_relaxed": {"by the learned potential": 30, "by DFT, until clearly higher": 2}, "in_PBE0-D3(BJ)": {"bonds_to_the_centre": [{"ligand": "Cp", "count": 1, "binds": "by 5 of its 5 possible donor atoms", "distances_Å": {"Fe–C": [2.106, 2.115, 2.122, 2.132, 2.145]}, "sum_of_those_bonds'_orders": 1.06, "ligand's_intrinsic_charge_e": -0.42}, {"ligand": "CO", "count": 2, "distances_Å": {"Fe–C": 1.753}, "bond_order": 1.02, "relaxed_force_constant_N_per_m": 332, "ligand's_intrinsic_charge_e": -0.14}], "angles_degrees": {"C–Fe–C": [93], "C–Fe–Cp": [130]}, "centre's_charge_e": {"intrinsic": 0.71, "Bader": 0.79}, "centre's_intrinsic_spin_population": 1.11, "dipole_moment_D": 2.63, "highest_filled_level_eV": -6.19, "orbital_gap_eV": 4.37, "zero_point_energy_kJ_per_mol": 268.1, "entropy_at_298_K_J_per_mol_K": 401, "strongest_harmonic_infrared_bands_[cm⁻¹,km/mol]": [[589, 55], [667, 54], [831, 58], [2061, 1104], [2118, 964]], "atoms_Å": "Fe 0.000 0.000 0.000; C 1.154 -0.134 1.803; C -0.190 -0.562 2.030; C -0.439 -1.693 1.219; C 0.713 -1.932 0.438; C 1.704 -0.967 0.814; H 1.643 0.698 2.284; H -0.884 -0.119 2.727; H -1.370 -2.235 1.161; H 0.843 -2.721 -0.285; H 2.698 -0.895 0.401; C 0.605 0.276 -1.622; O 1.049 0.466 -2.659; C -0.745 1.585 0.101; O -1.196 2.633 0.193"}}, {"species": "H", "name": "hydrogen atom", "formula": "H", "smiles": "[H]", "spin": "doublet", "⟨S²⟩_in_ωB97M-V": 0.75}], "notes_on_the_results": {"doubts": ["ωB97M-V's reaction energy is 27 kJ/mol below CCSD(T)'s 303 (both electronic), so the main value is unsure.", "The reaction energy by ωB97M(2) lies 55 kJ/mol outside the range of ωB97M-V, PBE0-D3(BJ) and r²SCAN-D4. Either side may be wrong, as where one determinant describes a species badly.", "CCSD(T) is unsure for FeCpH(CO)2, whose T1 diagnostic is 0.051.", "CCSD(T) is unsure for FeCp(CO)2, whose T1 diagnostic is 0.043."]}, "run_times": ["search over shapes, conformers and spins, with the learned potential OrbMol-v2, 2 runs (15 to 16 atoms): 102 to 177 s each on 4 vCPUs (AMD EPYC).", "PBE0-D3(BJ) relaxations and vibrations, in the DFT code, 2 runs (15 to 16 atoms): 569 to 901 s each on 8 vCPUs (AMD EPYC).", "single points in four functionals, with PBE0's charges and bond orders, in the DFT code, 2 runs (15 to 16 atoms): 340 to 552 s each on 8 vCPUs (AMD EPYC).", "PBE0-D3(BJ) relaxations and vibrations, in the DFT code (1 atoms): 4 s on 4 vCPUs (Intel Xeon).", "single points in four functionals, with PBE0's charges and bond orders, in the DFT code (1 atoms): 7 s on 4 vCPUs (Intel Xeon).", "CCSD(T) in a triple-zeta basis, and MP2 in a quadruple-zeta one, in the DFT code (16 atoms): 1,149 s on 16 vCPUs (AMD EPYC).", "CCSD(T) in a triple-zeta basis, and MP2 in a quadruple-zeta one, in the DFT code (15 atoms): 68 s on one H200.", "CCSD(T) in a triple-zeta basis, and MP2 in a quadruple-zeta one, in the DFT code (1 atoms): 2 s on 4 vCPUs (AMD EPYC).", "PBE0-D3(BJ) single points of the two unrelaxed fragments, in the DFT code (15 atoms): 38 s on 4 vCPUs (AMD EPYC)."]}